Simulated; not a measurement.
{"formula": "Na3PO3Se", "space_group": "R3c", "property": "effective masses", "method": {"name": "r²SCAN without spin–orbit coupling or phonons, as the bare bands' conductivity masses, averaged over each edge's carriers at 300 K", "program": "The DFT code and BoltzTraP2 26.3.1", "known_error": "We have no test on bands as narrow as its holes', whose masses depend strongly on the functional, and whose real carriers often hop as small polarons, while in our tests the electrons' masses of 12 semiconductors were 8% off HSE06's."}, "notes": ["A carrier's mass is the harmonic mean over directions.", "The distance to the next band is the least at one k-point, among the states within 0.1 eV of the edge.", "Coordinates of k are in the reciprocal axes of the conventional cell.", "The remaining notes are on the crystal's structure and ground state.", "The gap in r²SCAN is typically 20 to 30% too narrow, by our tests."], "structure": {"cell": {"a": 8.524, "c": 11.911}, "sites": [["Na", "18b", 0.0051, 0.3224, 0], ["P", "6a", 0, 0, 0.2903], ["O", "18b", 0.1597, 0.4954, 0.4938], ["Se", "6a", 0, 0, 0.101]], "relaxed_in": "r²SCAN", "starting_structure": "a calculated one, made by putting other elements into a structure from the Materials Project or the Crystallography Open Database and relaxing it with the learned potential PET-OMat"}, "values": {"electron_mass_mₑ": 0.39, "electron_masses_by_direction_mₑ": {"in the ab plane": 0.42, "along c": 0.34}, "electron_density_of_states_mass_mₑ": 0.39, "effective_density_of_conduction_states_at_300_K_per_cm3": 6e+18, "conduction_bottom_at": "Γ", "distance_to_the_next_conduction_band_eV": 1.62, "hole_mass_mₑ": 5.2, "hole_masses_by_direction_mₑ": {"in the ab plane": 15, "along c": 2.3}, "hole_density_of_states_mass_mₑ": 15, "effective_density_of_valence_states_at_300_K_per_cm3": 1.5e+21, "valence_top_at": "near k = (0.26, 0.26, 0)", "distance_to_the_next_valence_band_eV": 0.0}, "ground_state": {"method": "r²SCAN", "program": "dft", "energy_above_hull_meV_per_atom": 0, "magnetic_order": "none"}, "run_times": {"this_property": ["r²SCAN single point with band energies, 3 runs (16 atoms, 50 k-points): from 14 s (bands at 1 k-point) to 27 s (bands at 34 k-points) on 4 vCPUs (Intel Xeon), summing to 64 s.", "r²SCAN single point with band energies, 4 runs (16 atoms, 50 k-points): from 15 s (bands at 187 k-points) to 37 s (bands at 320 k-points) on 16 vCPUs (AMD EPYC), summing to 90 s.", "BoltzTraP2, band interpolation and Boltzmann transport (16 atoms, 5 bands, 479 irreducible k-points): 14 s on 4 vCPUs (AMD EPYC).", "Together these used 29 vCPU-minutes."]}}